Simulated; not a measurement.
{"reaction": "TeCl2 + H2O → TeCl(OH) + HCl", "what": "Exchange of Cl in tellurium dichloride with H2O, in the gas", "ligands": {"OH": "hydroxo"}, "about": "Each species is calculated as one uncharged molecule in vacuum, in its lowest form found, whatever its form in a real solid, liquid or vapour. Molecules are chosen to fill series, and some have never been made.", "series": ["Exchange of Cl in MCl2 with H2O, in the gas", "Exchange of X in TeX2 with H2O, in the gas"], "method": {"program": "The DFT code, in Gaussian basis sets, with all electrons and scalar relativity (X2C).", "structures": "Shapes, conformers and spins were searched with the learned potential OrbMol-v2. The lowest few of each spin were then relaxed in PBE0-D3(BJ), which also gave the harmonic vibrations. That used x2c-TZVPPall on C and H, and the energies' basis on other atoms.", "energies": "Single points on those structures, each with a search for lower electronic states, in x2c-TZVPPall (quadruple zeta from K on) with added diffuse functions, and with no counterpoise correction. Open shells are unrestricted, and so is a singlet where that lowers it. Each species has the spin that is lowest in ωB97M-V, which is the main method. ωB97M(2) is a double hybrid.", "CCSD(T)": "On restricted Hartree–Fock orbitals, in x2c-TZVPPall, plus MP2's change on going to x2c-QZVPPall with added diffuse functions. Hf to Hg instead have cc-pwCVTZ-PP and cc-pwCVQZ-PP, with core potentials. The valence is correlated, with any shells just under it, and the rest is frozen. It isn't extrapolated to a complete basis.", "thermal_terms": "An ideal gas at 1 bar, of rigid rotors with PBE0-D3(BJ)'s unscaled harmonic vibrations. The entropy of modes under about 100 cm⁻¹ is damped by Grimme's formula. Only one conformer counts, so entropies and free energies of floppy molecules are rough. All the methods share these terms, and the spin–orbit shift.", "charges_and_bond_orders": "Intrinsic charges and spin populations come from the DFT code's own form of intrinsic atomic orbitals, and bond orders are Wiberg–Mayer indices in similar orbitals.", "spin_orbit_coupling": "Its shift is that of self-consistent two-component PBE0, in a triple-zeta basis with spin–orbit core potentials on heavy atoms. A light degenerate radical has its first-order lowering instead, and a free F, Cl or Br atom has its hydride's shift plus that lowering (an atom's from the DFT code's built-in PBE atom)."}, "check_against_measurements": "This reaction counts as unchecked, as the check had too few cases like it. On 30 measured exchange enthalpies (nearly all the mean, per ligand, of replacing all of a centre's halides, methyls or hydrides with HF or water), ωB97M-V is off by a mean of 5 kJ/mol (11%), and passes the marks that were set beforehand.", "check_of_the_search": "Of 139 random reactions that were searched again, with 2.5 times the effort and other random starts, 0 of 263 species and 2 of 32 saddles came out over 4 kJ/mol lower. The largest fall in a barrier was 41 kJ/mol (13%). The reaction enthalpies moved by a mean of 0.1 kJ/mol (0.04%). That leaves out 1 whose repeat hadn't ended.", "products_less_reactants": {"enthalpy_at_298_K_kJ_per_mol": {"ωB97M-V": 44.4, "PBE0-D3(BJ)": 49.5, "r²SCAN-D4": 42.7, "ωB97M(2)": 40.6, "CCSD(T)": 43.7}, "agreement": "The 5 values agree on its sign. They span 9 kJ/mol, or 20% of ωB97M-V's.", "its_parts_kJ_per_mol": {"ωB97M-V electronic energy": 49.3, "spin–orbit shift": 1.4, "PBE0-D3(BJ) zero-point energy": -5.2, "heating to 298 K": -1.1}, "PBE0-D3(BJ)_entropy_at_298_K_J_per_mol_K": 2, "ωB97M-V_Gibbs_energy_at_1_bar_kJ_per_mol": {"298 K": 44, "500 K": 43, "700 K": 42}, "D3(BJ)_dispersion's_part_of_PBE0's_value_kJ_per_mol": 1.3}, "barrier": {"path": "One step, in the reactant's spin, in which one molecule of the co-reactant binds to the centre, and passes a hydrogen to the leaving ligand's donor atom. No other mechanism was searched, and one may be faster. Any complex of the two reactants isn't calculated here. Where a Lewis acid meets a base such as NH3 or H2O, the barrier from their complex can be higher by 100 kJ/mol or more.", "search": "It's the lowest found in 16 tries with the learned potential OrbMol-v2, refined in PBE0-D3(BJ). It was followed downhill to both sides in PBE0-D3(BJ) too.", "check_against_measurements": "This kind of step is unchecked, as the check had no such case. A check on 9 measured activation energies (of β-hydride elimination from alkyls of B, Al and Ga, and of the decay of SiH4, Si2H6 and GeH4) missed its marks, as only 5 gave a saddle in PBE0. With ωB97M-V added for such saddles, 9 of the same cases give one, and ωB97M-V is off by a mean of 10 kJ/mol (6.3%), and most on Si2H6, whose saddle lies under its products. Its changes between like molecules are 83% off, and too few are clear for a verdict.", "from_the_separate_reactants_to_the_saddle_without_tunnelling": {"enthalpy_at_298_K_kJ_per_mol": {"ωB97M-V": 52.5, "PBE0-D3(BJ)": 43.9, "r²SCAN-D4": 33.4, "ωB97M(2)": 53.1, "CCSD(T)": 57.3}, "agreement": "The 5 values agree on its sign. They span 24 kJ/mol, or 46% of ωB97M-V's.", "its_parts_kJ_per_mol": {"ωB97M-V electronic energy": 62.1, "spin–orbit shift": 0.0, "PBE0-D3(BJ) zero-point energy": -4.2, "heating to 298 K": -5.4}, "PBE0-D3(BJ)_entropy_at_298_K_J_per_mol_K": -145, "ωB97M-V_Gibbs_energy_at_1_bar_kJ_per_mol": {"298 K": 96, "500 K": 126, "700 K": 156}, "D3(BJ)_dispersion's_part_of_PBE0's_value_kJ_per_mol": -5.7}, "saddle_in_PBE0-D3(BJ)": {"imaginary_wavenumber_cm⁻¹": 650, "breaking": [{"bond": "O–H", "length_Å": 1.259, "order": 0.37}, {"bond": "Te–Cl", "length_Å": 2.885, "order": 0.22}], "forming": [{"bond": "Cl–H", "length_Å": 1.505, "order": 0.53}, {"bond": "Te–O", "length_Å": 2.053, "order": 0.65}], "moving_hydrogen's_intrinsic_charge_e": 0.29, "centre's_intrinsic_charge_e": 0.75, "atoms_Å": "Te 0.000 0.000 0.000; Cl -1.406 1.102 1.525; Cl 2.555 -0.550 -1.221; O 1.611 1.057 0.710; H 2.341 0.455 -0.122; H 1.521 1.986 0.466"}}, "rates": {"method": "Transition-state theory for this one path, with no tunnelling or recrossing, for a free precursor molecule in 100 Pa of the co-reactant. It's capped where the step or its reverse would outrun the collisions of hard spheres 5 Å across. Where the two bind by over about 90 kJ/mol, most of the precursor can be held as their complex, and reacts more slowly than this. It's the forward rate alone, in the high-pressure limit, so a small molecule at a reactor's pressure can be far slower, and a surface far faster. The rates aren't checked against measurements, and an error of 10 kJ/mol changes one 8-fold at 300 °C. The methods share their entropies, whose error can be tenfold too, and isn't in the spread.", "200 °C": {"log10_of_the_rate_per_s": {"ωB97M-V": -3.5, "PBE0-D3(BJ)": -2.5, "r²SCAN-D4": -1.4, "ωB97M(2)": -3.5, "CCSD(T)": -4.0}, "spread_across_methods_in_powers_of_ten": 2.6, "in_ωB97M-V": {"set_by": "the saddle", "ΔH_kJ_per_mol": 53, "log10_of_the_prefactor_of_exp(−ΔH/RT)_per_s": 2.3}}, "300 °C": {"log10_of_the_rate_per_s": {"ωB97M-V": -2.4, "PBE0-D3(BJ)": -1.6, "r²SCAN-D4": -0.7, "ωB97M(2)": -2.5, "CCSD(T)": -2.8}, "spread_across_methods_in_powers_of_ten": 2.2, "in_ωB97M-V": {"set_by": "the saddle", "ΔH_kJ_per_mol": 53, "log10_of_the_prefactor_of_exp(−ΔH/RT)_per_s": 2.4}}, "400 °C": {"log10_of_the_rate_per_s": {"ωB97M-V": -1.6, "PBE0-D3(BJ)": -1.0, "r²SCAN-D4": -0.2, "ωB97M(2)": -1.7, "CCSD(T)": -2.0}, "spread_across_methods_in_powers_of_ten": 1.9, "in_ωB97M-V": {"set_by": "the saddle", "ΔH_kJ_per_mol": 54, "log10_of_the_prefactor_of_exp(−ΔH/RT)_per_s": 2.5}}}, "species": [{"species": "TeCl2", "name": "tellurium dichloride", "formula": "Cl2Te", "spin": "singlet", "starts_relaxed": {"by the learned potential": 8, "by DFT, until clearly higher": 3}, "in_PBE0-D3(BJ)": {"bonds_to_the_centre": [{"ligand": "Cl", "count": 2, "distances_Å": {"Te–Cl": 2.319}, "bond_order": 0.91, "relaxed_force_constant_N_per_m": 239, "ligand's_intrinsic_charge_e": -0.3}], "angles_degrees": {"Cl–Te–Cl": [99]}, "centre's_charge_e": {"intrinsic": 0.59, "Bader": 0.9}, "dipole_moment_D": 1.8, "highest_filled_level_eV": -6.65, "orbital_gap_eV": 3.97, "zero_point_energy_kJ_per_mol": 5.4, "entropy_at_298_K_J_per_mol_K": 304, "strongest_harmonic_infrared_bands_[cm⁻¹,km/mol]": [[129, 1], [374, 54], [392, 15]], "atoms_Å": "Te 0.000 0.000 0.000; Cl -0.679 -0.374 2.185; Cl 1.913 -1.310 -0.009"}}, {"species": "H2O", "name": "water", "formula": "H2O", "smiles": "O", "spin": "singlet"}, {"species": "TeCl(OH)", "name": "chloro(hydroxo)tellurium", "formula": "HClOTe", "spin": "singlet", "starts_relaxed": {"by the learned potential": 24, "by DFT, until clearly higher": 3}, "in_PBE0-D3(BJ)": {"bonds_to_the_centre": [{"ligand": "Cl", "count": 1, "distances_Å": {"Te–Cl": 2.33}, "bond_order": 0.88, "relaxed_force_constant_N_per_m": 229, "ligand's_intrinsic_charge_e": -0.33}, {"ligand": "OH", "count": 1, "distances_Å": {"Te–O": 1.942}, "bond_order": 0.86, "relaxed_force_constant_N_per_m": 348, "ligand's_intrinsic_charge_e": -0.4}], "angles_degrees": {"Cl–Te–O": [99]}, "centre's_charge_e": {"intrinsic": 0.73, "Bader": 1.01}, "dipole_moment_D": 2.04, "highest_filled_level_eV": -6.46, "orbital_gap_eV": 4.2, "zero_point_energy_kJ_per_mol": 38.9, "entropy_at_298_K_J_per_mol_K": 308, "strongest_harmonic_infrared_bands_[cm⁻¹,km/mol]": [[374, 24], [431, 105], [641, 70], [1023, 55], [3865, 115]], "atoms_Å": "Te 0.000 0.000 0.000; Cl 1.449 -1.671 0.734; O -1.377 -1.130 -0.773; H -1.128 -1.361 -1.673"}}, {"species": "HCl", "name": "hydrogen chloride", "formula": "HCl", "smiles": "Cl", "spin": "singlet"}], "run_times": ["search over shapes, conformers and spins, with the learned potential OrbMol-v2, 4 runs (2 to 4 atoms): 9 to 16 s each on 4 vCPUs (AMD EPYC).", "PBE0-D3(BJ) relaxations and vibrations, in the DFT code, 4 runs (2 to 4 atoms): 4 to 158 s each on 4 vCPUs (AMD EPYC, Intel Xeon).", "single points in four functionals, with PBE0's charges and bond orders, in the DFT code, 5 runs (2 to 6 atoms): 8 to 87 s each on 4 vCPUs (AMD EPYC).", "PBE0 single points without and with spin–orbit coupling, in the DFT code, 5 runs (2 to 6 atoms): 3 to 11 s each on 4 vCPUs (AMD EPYC).", "CCSD(T) in a triple-zeta basis, and MP2 in a quadruple-zeta one, in the DFT code, 3 runs (3 to 6 atoms): 7 to 35 s each on 8 vCPUs (AMD EPYC).", "CCSD(T) in a triple-zeta basis, and MP2 in a quadruple-zeta one, in the DFT code, 2 runs (2 to 3 atoms): 3 s each on 4 vCPUs (AMD EPYC).", "search for the saddle point, with the learned potential OrbMol-v2 (6 atoms): 45 s on 4 vCPUs (AMD EPYC).", "PBE0-D3(BJ) saddle search and vibrations, in the DFT code (6 atoms): 207 s on 4 vCPUs (AMD EPYC)."]}